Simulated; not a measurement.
{"material": "amorphous SiO₂/largely crystalline HfO₂ with an oxide layer of Ge, at 3.6×10¹⁴ cations/cm²", "family": "thinner and thicker dipole layers between amorphous silica and largely crystalline hafnia", "design": {"dopant": "Ge", "codopant": null, "share": 50, "cations": 4}, "added_cations_1e14_per_cm2": {"Ge": 3.63}, "method": "Learned potentials made this structure. NEP89 quenched the two films, and PET-MAD relaxed them, and then, with every mass set to 25 u, melted the middle of the stack at 5000 K, held it at 3200 K for 4.5 ps, cooled it to 1400 K in 9 ps and then to 100 K, and relaxed it. r²SCAN at 500 eV (PAW, Γ point, dipole correction) then relaxed it for up to 12 steps, towards 0.12 eV/Å. Atoms tagged 0 stayed where the potentials put them, and those tagged 2 moved as one body. The undoped stacks' and crystalline oxides' values were calculated beforehand in the DFT code, with the same PAW files. A threshold shift is the vacuum step of a blank, which is the same stack with a layer of HfO₂, less this stack's. The blank's layer has as many cations as this one. What HSE06 adds to the blank is taken from a blank with eight. No cell was tested for whether bonds still join the silica to the hafnia.", "check_against_measurements": "At this dose the method failed its check. With La, Al and Y, mean shifts from the blank were 0.165 V off, where predicting no shift gives 0.166, though the three came out in the measured order. From the stack with no layer, which wasn't the check's zero, they were 0.05 V off. The measured values were interpolated or scaled from other doses, and the other elements and quantities are unchecked at this one. No measured shift was compared for Ge.", "limits": "There is no silicon channel, gate metal or fixed charge, and the layer was put at the interface by hand. The potentials have no explicit long-range electrostatics. PET-MAD's energies favour large dipoles more than r²SCAN's do, so it probably exaggerates differences between layers. The slab's free faces can set its gap. The melt's height is fixed by an assumed volume for each oxide, which the added thickness mostly repeats.", "note": "This is one small glass. Its step scatters from glass to glass by 0.6 to 1.2 V, depending on the layer, so only the mean of many is a prediction. A state's shares are as the DFT code divides it among the atoms, and another division would give other shares.", "zero_of_the_shifts": "The blank only adds HfO₂ to HfO₂, which should shift nothing, yet its vacuum step lies 0.21 ± 0.05 V from that of the stack with no layer, for an unknown cause. So the zero of these shifts is unsure by about that much, and those from the blank were mostly more negative than the measured ones.", "threshold_shift_of_all_cells_V": {"mean": 0.013, "standard_error": 0.075, "cells": 125, "mean_from_the_stack_with_no_layer": 0.232}, "r2SCAN": {"vacuum_step_hafnia_less_silica_eV": -0.747, "slab_gap_eV": 2.72, "highest_filled_state_shares": {"O": 0.93, "Si": 0.0, "Hf": 0.07, "Ge": 0.0}, "lowest_empty_state_shares": {"O": 0.5, "Si": 0.04, "Hf": 0.02, "Ge": 0.45}, "threshold_shift_V": -1.04, "largest_force_left_eV_per_angstrom": 0.044, "dopants": {"Ge": {"effective_coordination_number": 3.73, "oxygen_bond_angstrom": 1.741, "share_of_its_oxygens_on_Si": 0.33, "share_of_its_oxygens_on_Hf": 0.67}}, "Si_O_Si_bridges": 41, "oxygens_on_one_Si": 14, "O_O_bonds": 0}, "structure_from_the_learned_potentials": {"cell_angstrom": [10.5, 10.5, 28.0], "elements": "O O O O O Si Si O Si Si Si Si O O O O O O Si O O O Si O Si Si O Si Si O O O O O O Si O O O O Si O O O O Si Si Si O O O Si Si Si O O O O O O O Si O O O Si O O Si Si O O Hf O O O Hf Hf O O O O Hf O O Hf O O Hf O Hf O O O Hf O O O O O Hf Hf O O O O O O O Hf O O O O O O O Hf Hf Hf Hf O O O O O Hf O O Hf Hf O O Hf Hf O O Hf Hf O Hf Hf O O O O O O O Ge Ge O Ge Ge O O", "tags": "000111011101001011000011101100111010001100010100101011000010011110001111122112112121112111222211122221122222211211121122211122222212112112111221111111111111", "positions_angstrom": [[0.65, 7.372, 8.726], [7.923, 1.244, 8.955], [8.606, 9.774, 5.942], [0.444, 1.308, 11.156], [5.011, 9.644, 12.009], [7.656, 6.81, 10.217], [7.054, 9.508, 6.384], [7.929, 5.563, 11.28], [8.102, 2.836, 9.322], [5.467, 3.272, 11.196], [3.577, 5.791, 7.317], [5.99, 8.375, 12.26], [9.646, 9.429, 8.249], [1.666, 3.479, 5.39], [9.002, 7.739, 10.244], [0.365, 2.667, 7.488], [2.697, 8.392, 12.775], [5.074, 7.512, 13.321], [6.63, 6.561, 7.12], [2.725, 1.775, 7.011], [2.504, 6.864, 6.717], [7.392, 6.573, 8.564], [0.525, 0.903, 15.692], [0.823, 0.573, 14.183], [7.375, 9.946, 14.262], [6.426, 0.661, 8.692], [5.36, 0.368, 9.83], [7.508, 4.651, 12.646], [10.016, 9.482, 6.681], [9.395, 3.806, 5.617], [9.456, 3.161, 10.144], [2.762, 5.962, 11.177], [6.384, 7.61, 10.88], [0.58, 0.2, 6.498], [1.596, 1.531, 16.823], [1.262, 1.297, 7.501], [8.175, 3.65, 7.93], [7.003, 2.709, 5.691], [6.725, 3.136, 10.157], [4.217, 3.919, 10.395], [0.353, 3.848, 6.341], [1.536, 0.612, 8.93], [5.041, 6.431, 7.408], [2.914, 0.26, 11.054], [3.737, 4.37, 6.571], [3.765, 8.164, 14.04], [5.783, 1.675, 6.0], [3.136, 2.977, 6.006], [7.312, 8.875, 13.008], [4.432, 2.27, 5.273], [1.212, 4.036, 16.918], [7.929, 3.869, 6.343], [2.845, 4.693, 10.141], [1.416, 0.196, 10.47], [6.676, 9.743, 7.957], [6.801, 7.912, 6.215], [5.627, 1.62, 7.634], [6.175, 0.134, 5.558], [5.94, 4.269, 12.364], [0.434, 5.36, 6.958], [0.163, 8.031, 6.265], [10.195, 8.468, 9.444], [0.659, 9.243, 10.533], [4.916, 1.871, 11.81], [3.018, 7.131, 15.049], [0.928, 6.899, 7.171], [2.892, 5.455, 8.748], [7.207, 5.324, 6.233], [4.521, 0.428, 11.192], [0.356, 2.974, 10.957], [1.584, 3.682, 10.165], [7.492, 5.554, 14.041], [10.012, 2.863, 17.393], [1.487, 0.279, 20.714], [10.231, 8.384, 22.724], [6.794, 6.769, 19.032], [6.599, 7.989, 17.238], [3.234, 1.696, 21.198], [3.027, 4.356, 15.172], [10.293, 1.597, 19.013], [6.736, 0.326, 22.669], [7.118, 9.49, 18.468], [10.232, 6.944, 21.201], [3.209, 6.692, 19.003], [5.324, 0.84, 16.83], [8.522, 5.598, 18.616], [4.983, 8.059, 20.911], [2.252, 9.288, 17.454], [1.35, 0.106, 18.532], [6.452, 1.547, 19.11], [4.984, 9.532, 22.299], [8.494, 5.531, 20.715], [3.233, 0.327, 22.671], [8.48, 8.057, 20.913], [3.18, 3.044, 16.57], [10.156, 0.091, 16.802], [10.058, 5.197, 15.137], [6.73, 8.385, 22.727], [4.983, 2.81, 20.907], [6.735, 5.575, 22.67], [4.984, 4.282, 22.298], [1.376, 5.344, 18.612], [10.123, 2.342, 15.384], [10.236, 5.576, 22.674], [3.234, 5.577, 22.672], [3.234, 8.387, 22.725], [8.495, 0.279, 20.715], [1.486, 5.529, 20.715], [10.236, 0.325, 22.672], [9.773, 1.932, 13.466], [8.308, 3.285, 12.96], [8.484, 2.808, 20.912], [3.218, 4.203, 18.431], [10.293, 9.455, 19.082], [10.071, 4.217, 18.826], [1.483, 8.057, 20.914], [5.088, 6.464, 17.004], [3.253, 7.668, 17.158], [3.232, 6.947, 21.2], [6.731, 6.946, 21.201], [1.484, 9.532, 22.3], [0.868, 6.232, 13.359], [8.182, 1.802, 17.383], [8.31, 4.172, 16.822], [4.988, 0.283, 20.714], [10.236, 3.135, 22.722], [8.484, 9.531, 22.3], [6.732, 3.136, 22.724], [1.486, 2.808, 20.911], [1.486, 4.281, 22.299], [8.798, 0.027, 18.558], [3.236, 3.135, 22.724], [5.27, 3.48, 17.146], [4.993, 5.196, 18.563], [6.733, 1.698, 21.199], [10.211, 6.643, 19.092], [8.148, 6.659, 16.741], [8.487, 4.281, 22.299], [5.021, 0.109, 18.63], [3.252, 1.057, 19.004], [1.484, 5.539, 15.272], [10.235, 1.694, 21.198], [4.985, 5.532, 20.713], [3.633, 1.796, 15.032], [4.801, 8.804, 17.849], [8.643, 0.362, 13.926], [4.03, 9.411, 15.021], [7.176, 9.082, 15.63], [6.866, 4.209, 18.917], [1.998, 6.89, 12.353], [4.76, 0.54, 15.202], [0.379, 3.369, 12.487], [6.763, 2.781, 17.827], [8.426, 5.403, 15.506], [1.509, 6.561, 17.0], [6.129, 0.512, 14.157]]}, "structure_after_r2SCAN": {"cell_angstrom": [10.5, 10.5, 28.0], "elements": "O O O O O Si Si O Si Si Si Si O O O O O O Si O O O Si O Si Si O Si Si O O O O O O Si O O O O Si O O O O Si Si Si O O O Si Si Si O O O O O O O Si O O O Si O O Si Si O O Hf O O O Hf Hf O O O O Hf O O Hf O O Hf O Hf O O O Hf O O O O O Hf Hf O O O O O O O Hf O O O O O O O Hf Hf Hf Hf O O O O O Hf O O Hf Hf O O Hf Hf O O Hf Hf O Hf Hf O O O O O O O Ge Ge O Ge Ge O O", "tags": "000111011101001011000011101100111010001100010100101011000010011110001111122112112121112111222211122221122222211211121122211122222212112112111221111111111111", "positions_angstrom": [[0.65, 7.372, 8.726], [7.923, 1.244, 8.955], [8.606, 9.774, 5.942], [0.45, 1.354, 11.147], [5.001, 9.72, 12.0], [7.639, 6.875, 10.205], [7.054, 9.508, 6.384], [7.896, 5.626, 11.241], [8.101, 2.838, 9.319], [5.474, 3.323, 11.181], [3.577, 5.791, 7.317], [5.996, 8.471, 12.272], [9.646, 9.429, 8.249], [1.666, 3.479, 5.39], [8.995, 7.784, 10.237], [0.365, 2.667, 7.488], [2.743, 8.502, 12.64], [5.075, 7.646, 13.355], [6.63, 6.561, 7.12], [2.725, 1.775, 7.011], [2.504, 6.864, 6.717], [7.392, 6.573, 8.564], [0.469, 1.188, 15.683], [0.791, 0.804, 14.193], [7.317, 10.176, 14.201], [6.426, 0.661, 8.692], [5.356, 0.394, 9.823], [7.449, 4.793, 12.632], [10.016, 9.482, 6.681], [9.395, 3.806, 5.617], [9.46, 3.166, 10.118], [2.797, 5.937, 11.211], [6.394, 7.698, 10.893], [0.58, 0.2, 6.498], [1.515, 1.867, 16.786], [1.262, 1.297, 7.501], [8.175, 3.65, 7.93], [7.003, 2.709, 5.691], [6.744, 3.148, 10.167], [4.248, 3.938, 10.33], [0.353, 3.848, 6.341], [1.536, 0.612, 8.93], [5.041, 6.431, 7.408], [2.909, 0.325, 11.046], [3.737, 4.37, 6.571], [3.746, 8.369, 13.975], [5.783, 1.675, 6.0], [3.136, 2.977, 6.006], [7.297, 9.042, 13.0], [4.432, 2.27, 5.273], [1.116, 4.377, 16.855], [7.929, 3.869, 6.343], [2.863, 4.699, 10.139], [1.413, 0.232, 10.476], [6.676, 9.743, 7.957], [6.801, 7.912, 6.215], [5.627, 1.62, 7.634], [6.175, 0.134, 5.558], [5.901, 4.356, 12.331], [0.434, 5.36, 6.958], [0.163, 8.031, 6.265], [10.205, 8.481, 9.445], [0.671, 9.266, 10.528], [4.91, 1.932, 11.793], [2.926, 7.414, 14.997], [0.928, 6.899, 7.171], [2.892, 5.455, 8.748], [7.207, 5.324, 6.233], [4.513, 0.494, 11.179], [0.368, 3.013, 10.918], [1.612, 3.676, 10.122], [7.388, 5.764, 13.968], [9.919, 3.214, 17.326], [1.388, 0.674, 20.646], [10.133, 8.779, 22.656], [6.696, 7.128, 18.97], [6.483, 8.334, 17.214], [3.136, 2.09, 21.129], [2.904, 4.636, 15.074], [10.206, 1.964, 18.948], [6.637, 0.721, 22.6], [7.021, 9.831, 18.434], [10.134, 7.339, 21.132], [3.107, 7.062, 18.934], [5.319, 1.121, 16.746], [8.43, 5.956, 18.556], [4.884, 8.454, 20.842], [2.162, 9.65, 17.405], [1.252, 0.458, 18.495], [6.347, 1.918, 19.042], [4.885, 9.927, 22.231], [8.396, 5.925, 20.646], [3.135, 0.721, 22.602], [8.382, 8.451, 20.844], [3.094, 3.363, 16.502], [10.078, 0.409, 16.788], [9.948, 5.565, 15.082], [6.631, 8.78, 22.659], [4.885, 3.205, 20.839], [6.636, 5.97, 22.601], [4.885, 4.676, 22.229], [1.275, 5.703, 18.547], [10.056, 2.61, 15.331], [10.138, 5.97, 22.606], [3.135, 5.972, 22.604], [3.136, 8.781, 22.656], [8.396, 0.674, 20.646], [1.387, 5.924, 20.647], [10.137, 0.719, 22.604], [9.737, 2.123, 13.44], [8.279, 3.467, 12.974], [8.386, 3.202, 20.844], [3.119, 4.569, 18.351], [10.193, 9.825, 19.073], [9.968, 4.579, 18.753], [1.384, 8.452, 20.845], [4.98, 6.811, 16.948], [3.146, 8.022, 17.09], [3.134, 7.341, 21.131], [6.633, 7.341, 21.132], [1.386, 9.926, 22.231], [0.815, 6.443, 13.247], [8.097, 2.144, 17.334], [8.211, 4.494, 16.752], [4.89, 0.678, 20.646], [10.137, 3.529, 22.653], [8.386, 9.925, 22.231], [6.634, 3.531, 22.655], [1.388, 3.202, 20.842], [1.388, 4.675, 22.231], [8.695, 0.381, 18.526], [3.138, 3.53, 22.656], [5.165, 3.809, 17.09], [4.892, 5.549, 18.506], [6.634, 2.092, 21.13], [10.104, 7.011, 19.009], [8.012, 6.982, 16.668], [8.389, 4.676, 22.23], [4.926, 0.47, 18.565], [3.169, 1.439, 18.92], [1.386, 5.852, 15.219], [10.137, 2.089, 21.129], [4.886, 5.926, 20.645], [3.58, 2.06, 15.012], [4.694, 9.164, 17.781], [8.597, 0.563, 13.847], [3.987, 9.666, 14.911], [7.101, 9.388, 15.599], [6.772, 4.563, 18.846], [2.011, 7.004, 12.26], [4.723, 0.807, 15.133], [0.368, 3.492, 12.419], [6.677, 3.134, 17.752], [8.31, 5.725, 15.448], [1.412, 6.904, 16.934], [6.072, 0.74, 14.054]]}, "run_times": ["melt and quench of 2 cells with the learned potential PET-MAD, 64 runs (156 atoms): 2,518 to 5,607 s each on 4 vCPUs (AMD EPYC, Intel Xeon).", "r²SCAN relaxation, 128 runs (156 atoms): 89 to 1,239 s each on 16 vCPUs (AMD EPYC, Intel Xeon).", "HSE06 single point, 3 runs (156 atoms): 444 to 1,556 s each on 16 vCPUs (AMD EPYC, Intel Xeon)."]}